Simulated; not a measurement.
{"step": "AlH2(N(CH3)3)* → AlH(N(CH3)3)* + H*", "face": "Cu(111)", "about": "Part of a network of reactions for the thermal atomic layer deposition of Cu on itself. The slab was cut from the crystal at rev-vdW-DF2's lattice (a = 3.608 Å), and is 6.2 Å thick, with its lowest 50% of atoms held. In rev-vdW-DF2's tests of this slab with Cl, CO and an adatom, a finer k-mesh than the energies' moved an energy of adsorption by up to 0.02 eV (1.4%), a wider cell (where the site was the same) by 0.03 eV (2.2%), and more held layers by 0.04 eV (3.0%), where the percentages are of those energies' mean size.", "method": "Plane-wave PAW DFT in our DFT code. rev-vdW-DF2 made the structures and vibrations, from starts that learned potentials proposed, and r²SCAN+rVV10, optB88-vdW and RPBE are single points on those structures. optB88-vdW is close kin to rev-vdW-DF2, so their agreement shows little, and RPBE has no dispersion, so it binds large fragments too weakly. A star marks what is adsorbed. Each fragment is alone in its cell on a clean face, where a film that grows is crowded and rough. Energies are electronic, with no zero-point energy unless they say so. The slab is Cu64, with its lowest 32 atoms held, in a cell of 0.90 nm² by 25 Å, with a dipole correction. Its k-mesh is 2×2 shifted for structures and 4×4 shifted for energies, which are extrapolated from a Gaussian smearing of 0.2 eV. Each energy had a search for lower electronic states. rev-vdW-DF2's also tested for a magnet, and the other methods have spin only where it found one. Wavenumbers are with the slab held still, so by the reduced mass the stretch of a bond to one of its atoms is too low, by up to about half where that atom is much the lighter. Reactants and products are each at their lowest found, and apart, from runs that aren't among those timed here. Atoms count as bonded within 1.22 times the sum of their covalent radii plus 0.1 Å, and hollows of different stacking aren't told apart.", "search": "The learned potential PET-MAD began 18 scans and 40 guesses with the bonds half made, and refined the lowest, which it also tried at 24 other places. Another learned potential climbed from 32 copies of the lowest tops. DFT tried 4 of the lowest paths, and a lower one may exist. Moves between sites and conformers are taken to be faster than the step. One calculator jumped between all these structures, which is the likely cause of any warning on its trajectory's energy.", "known_errors": ["Against 15 barriers of small molecules on Ru, Rh, Ir and NiAl, derived from measurements (three are those of functionals that match molecular beams, one of them RPBE), the mean absolute error was 0.41 eV (46% of the mean size) in rev-vdW-DF2, 0.50 (55%) in r²SCAN+rVV10, 0.35 (39%) in optB88-vdW and 0.16 (18%) in RPBE. On average rev-vdW-DF2 put the 7 from the gas 0.56 eV (77%) too low, the 5 splittings on the surface 0.29 eV (31%) too low and the 3 recombinations 0.28 eV (22%) too high. In rev-vdW-DF2, 29 differences between them of over 0.2 eV (0.87 on average) were 58% off, and 86% had the right sign. So rev-vdW-DF2 missed our pass mark (0.2 eV and 25%, with differences under 50% off and 85% right in sign). RPBE met it. Trends between faces are barely tested. No measured case had a halogen, a precursor or a large ligand, or was on Mo or a silicide.", "In all 26 whole reactions that were checked against tabulated enthalpies (of metal halides, carbonyls and RuO₄), all four methods put the way from the gaseous precursor to the film too far uphill, by a mean 1.6 to 1.9 eV a molecule (47% to 57% of the mean size). Their spread doesn't show this error, and how it's shared among the steps is unknown.", "A random 162 steps were searched again on PET-MAD alone, about three times as hard and from another seed. In rev-vdW-DF2 its top was over 0.1 eV lower (about 14% of a typical barrier) in 24, and that much higher in 11. Only 10 of the lower ones were converged saddles that lead to the products, and those were at most 0.5 eV lower.", "As a test of the program alone, VASP made r²SCAN+rVV10 single points on the same structures for 1099 steps of smaller fragments without spin. Its barriers differed from our DFT code's by a mean 0.004 eV (0.6% of their mean size), and by at most 0.03."], "outcome": "The top is a saddle that was converged on DFT's forces, with a negative curvature along its mode. DFT relaxations from its two sides gave the structures before and after it. Those could stop at 0.05 eV/Å, so either may be a shelf and no true minimum.", "top_above_the_reactants_eV": {"rev-vdW-DF2": 0.13, "r²SCAN+rVV10": 0.12, "optB88-vdW": 0.17, "RPBE": 0.11, "range": "0.06 eV, 45% of their mean size (0.05 eV without RPBE)"}, "reaction_energy_eV": {"rev-vdW-DF2": -0.01, "r²SCAN+rVV10": -0.03, "optB88-vdW": 0.03, "RPBE": -0.07, "range": "0.10 eV, of values near zero (0.06 eV without RPBE)", "signs": "too near zero to tell"}, "rates": {"about": "By transition-state theory, at kT/h over the highest in free energy of the top and the two sides, with no tunnelling, diffusion or count of equivalent paths. Where two fragments meet, a constant is per site, and is to be multiplied by both coverages. The adsorbate's atoms vibrate harmonically on a rigid slab, with imaginary modes and those under 50 cm⁻¹ raised to that, which understates the entropy of what is loosely bound.", "°C": [200, 300, 400], "forward": {"rev-vdW-DF2_zero_point_change_to_the_top_eV": -0.07, "rev-vdW-DF2_prefactor_over_the_top_at_300_°C_per_s": "1.2e+13", "log10_rate_constant_per_s": {"rev-vdW-DF2": [12.5, 12.6, 12.8], "r²SCAN+rVV10": [12.6, 12.7, 12.8], "optB88-vdW": [12.0, 12.3, 12.4], "RPBE": [12.6, 12.7, 12.8], "range": [0.6, 0.4, 0.4], "range_without_RPBE": [0.6, 0.4, 0.4]}}, "backward": {"rev-vdW-DF2_zero_point_change_to_the_top_eV": -0.06, "rev-vdW-DF2_prefactor_over_the_top_at_300_°C_per_s": "9.6e+12", "log10_rate_constant_per_s": {"rev-vdW-DF2": [12.1, 12.3, 12.5], "r²SCAN+rVV10": [12.0, 12.2, 12.4], "optB88-vdW": [12.0, 12.2, 12.4], "RPBE": [11.6, 11.9, 12.1], "range": [0.5, 0.4, 0.4], "range_without_RPBE": [0.1, 0.1, 0.1]}}}, "in_rev-vdW-DF2": {"apart": {"AlH2(N(CH3)3)*": "Al to 3 Cu; H to 1 Cu", "AlH(N(CH3)3)*": "Al to 3 Cu", "H*": "H to 3 Cu"}, "along_the_path": {"before": {"eV_against_the_top_on_the_structures_mesh": -0.13, "parting_Al1–H16_Å": 1.76, "bonded": "Al to 3 Cu; H to 1 Cu"}, "top": {"eV_against_the_top_on_the_structures_mesh": 0.0, "parting_Al1–H16_Å": 2.16, "bonded": "Al to 3 Cu; H to 1 Cu"}, "after": {"eV_against_the_top_on_the_structures_mesh": -0.07, "parting_Al1–H16_Å": 2.96, "bonded": "Al to 3 Cu; H to 3 Cu"}}, "at_the_top": {"bonds_to_the_slab_Å": {"Al1–Cu(s)": [2.4, 2.5, 2.55], "H16–Cu(s)": [1.66]}, "own_bonds_Å": {"Al1–N6": 2.1, "C2–N6": 1.48, "N6–C7": 1.49, "N6–C11": 1.48, "Al1–H15": 1.61}, "bader_charge_e": 0.71, "bader_charges_e": {"Al1": 1.83, "C2": 0.28, "N6": -1.12, "C7": 0.27, "C11": 0.29}, "work_function_eV": {"clean": 5.02, "with_it": 3.2}, "d_band_centre_of_the_bonded_atoms_when_clean_eV": -2.44, "largest_move_of_a_slab_atom_Å": 0.09, "wavenumbers_cm-1": "361i 39 50 58 94 108 163 215 238 257 286 310 337 406 413 421 451 486 686 802 980 983 1033 1079 1080 1209 1221 1222 1230 1384 1387 1420 1422 1426 1438 1448 1453 1462 1779 2902 2922 2925 2974 3002 3008 3017 3032 3050", "structure_Å": "Al1 0.00 0.00 1.99; C2 2.59 -1.16 3.18; H3 3.11 -1.55 4.08; H4 3.16 -0.33 2.75; H5 2.53 -1.97 2.43; N6 1.23 -0.71 3.54; C7 0.47 -1.85 4.10; H8 -0.55 -1.52 4.36; H9 0.41 -2.65 3.35; H10 0.97 -2.23 5.01; C11 1.34 0.37 4.56; H12 1.88 1.22 4.12; H13 1.89 0.01 5.44; H14 0.33 0.70 4.85; H15 -1.06 0.61 3.03; H16 1.04 1.73 1.24; Cu(s) -0.08 -1.60 0.07; Cu(s) -1.41 0.58 -0.06; Cu(s) 1.23 0.62 0.02"}}, "run_times": ["a search for a fragment's poses with the learned potential PET-MAD (80 atoms): 705 s on 16 vCPUs (Intel Xeon).", "a search for a step's saddles with the learned potential PET-MAD (80 atoms): 787 s on 16 vCPUs (Intel Xeon).", "rev-vdW-DF2 search for a saddle and its ends in our DFT code, with the learned potential PET-MAD choosing the steps, 2 runs (80 atoms): 1,182 to 2,172 s each on 16 vCPUs (Intel Xeon).", "rev-vdW-DF2 relaxation of a slab in our DFT code (64 atoms): 33 s on 16 vCPUs (AMD EPYC).", "rev-vdW-DF2 single point on a slab in our DFT code, with a search for lower electronic states, 3 runs (64 to 80 atoms): 22 to 803 s each on 16 vCPUs (AMD EPYC).", "r²SCAN+rVV10 single point on a slab in our DFT code, with a search for lower electronic states, 2 runs (64 to 80 atoms): 210 to 280 s each on 16 vCPUs (AMD EPYC).", "optB88-vdW single point on a slab in our DFT code, with a search for lower electronic states, 2 runs (64 to 80 atoms): 73 to 107 s each on 16 vCPUs (AMD EPYC, Intel Xeon).", "RPBE single point on a slab in our DFT code, with a search for lower electronic states, 2 runs (64 to 80 atoms): 50 to 139 s each on 16 vCPUs (AMD EPYC, Intel Xeon).", "searches for saddles and their ends with a learned potential, and not DFT (80 atoms): 23 s on one shared H100.", "rev-vdW-DF2 force constants of an adsorbate by finite differences in our DFT code, 3 runs (80 atoms): 450 to 1,129 s each on 16 vCPUs (AMD EPYC, Intel Xeon)."]}